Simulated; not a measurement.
{"formula": "V2FePt9", "space_group": "P4/mmm", "property": "magnetic ground state among collinear orders", "method": {"name": "r²SCAN", "program": "dft", "known_error": "On metals of V to Ni other than oxides and halides in our tests, it told rightly whether a magnet has a net moment or is an antiferromagnet in 82 of 96, made strong magnets' net moments 14% too large on average, and gave moments to 13 of 22 that have no magnetic order. Its competing phases and elements may have used any of our builds. Put on one zero, their energies agreed within 0.13 meV per atom in nine of ten, but about one magnetic run in fifty ended in another state."}, "notes": ["The moments are spins alone, and a site's is that within a sphere whose radius is about 0.4 of its atom's shortest bond.", "A label such as Pt1 counts that element's sites, in the structure's order.", "The values with spin–orbit coupling rest on a further run, with no atom moved and the spins started along c. All the others leave it out.", "Plain r²SCAN's moments in the antiferromagnetic metals that we tested were about right where the measured ones are large, but 1 to 2 μB too high where those are about 2 μB or less. Plain r²SCAN also gives moments, small or large, to many metals that have no magnetic order."], "caution": "Some of these results are doubtful; see the notes after them.", "values": {"magnetic_order": "antiferromagnetic", "kind_of_order_is_decided_in_this_method": false, "net_moment_μB_per_formula_unit": 0.0, "site_moments_μB": {"V": [1.47, -1.47], "Fe": [3.61, -3.61], "Pt1": [0.3, -0.3], "Pt3": [0.03, -0.03], "Pt4": [0.14, -0.14]}, "with_spin_orbit": {"sizes_of_spin_moments_μB": {"V": 1.5, "Fe": 3.6, "Pt": {"from": 0.0, "to": 0.28}}}, "without_it_on_the_same_k_points": {"sizes_of_spin_moments_μB": {"V": 1.51, "Fe": 3.61, "Pt": {"from": 0.0, "to": 0.3}}}, "list_of_orders": [{"order": "parallel spins", "energy_meV_per_magnetic_atom": 0}, {"order": "spins opposed in half of the Fe–V pairs at 3.87 Å, none of the V–V pairs at 3.89 Å and half at 3.98 Å", "energy_meV_per_magnetic_atom": 0.3}, {"order": "the ground state's order (spins opposed in none of the Fe–V pairs at 3.87 Å, none of the V–V pairs at 3.89 Å and all at 3.98 Å)", "energy_meV_per_magnetic_atom": 1.8}, {"order": "Fe opposed to V (spins opposed in all of the Fe–V pairs at 3.87 Å, none of the V–V pairs at 3.89 Å and none at 3.98 Å)", "energy_meV_per_magnetic_atom": 10.6}]}, "structure": {"cell": {"a": 3.885, "c": 11.734}, "sites": [["V", "2g", 0, 0, 0.3297], ["Fe", "1a", 0, 0, 0], ["Pt", "1c", 0.5, 0.5, 0], ["Pt", "2e", 0, 0.5, 0.5], ["Pt", "2h", 0.5, 0.5, 0.3341], ["Pt", "4i", 0, 0.5, 0.1678]], "relaxed_in": "r²SCAN", "starting_structure": "a calculated one from the Alexandria database"}, "ground_state": {"method": "r²SCAN", "program": "dft", "energy_above_hull_meV_per_atom": 0}, "notes_on_the_results": {"notes": ["By their coarse meshes of k-points, the list's energies can be several meV off.", "The magnetic order is undecided, since the lowest states are too close to rank with confidence. One of them has a net moment of 7.4 μB per formula unit, and the values are for another. Spins are parallel out to 3.88 Å, and opposed in all of the V–V pairs at 4.00 Å and in none of the Fe–V pairs at 5.48 Å. The spins form (001) layers 4.0 Å apart, three up and three down.", "This is the lowest state found from 15 collinear starts. The list's distances and energies, per V or Fe atom, are from rougher runs with fewer k-points, on the structure relaxed from parallel spins. With the two compared states relaxed and with the full k-points, this state lies 2.0 meV per V or Fe atom below parallel spins. The list leaves out further states, from +10.4 up."]}}